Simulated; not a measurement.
{"formula": "Cu2ZnSnSe4", "space_group": "I-42m", "property": "the optical frequencies, with the atoms that move in each", "method": {"name": "lattice dynamics at Γ, starting from the crystal as relaxed in LDA", "program": "our DFT code", "run_in": "LDA", "as_run": ["Our DFT code calculated the vibrations at Γ by perturbation theory in LDA, for the relaxed crystal."], "in_general": "The harmonic frequencies at the zone centre of the primitive cell are calculated in the ground state's own method and magnetic order, for a metal or an insulator. They leave out the longitudinal shift, anharmonicity and the rest of the zone, so they can't show that a crystal is stable. Against 15 or more crystals' measurements, r²SCAN's and HSE06's highest frequency was typically 2 or 3% off, more if soft. Our DFT code gives the force constants, or VASP the forces on displaced atoms, from which our own scripts take them. The scripts impose the crystal's symmetry and the acoustic sum rule, and find the modes."}, "notes": ["Our DFT code calculated the vibrations at Γ by perturbation theory in LDA, for the relaxed crystal."], "structure": {"cell": {"a": 5.597, "c": 11.189}, "sites": [["Cu", "4d", 0, 0.5, 0.25], ["Zn", "2a", 0, 0, 0], ["Sn", "2b", 0, 0, 0.5], ["Se", "8i", 0.2387, 0.2387, 0.1365]], "relaxed_in": "LDA", "starting_structure": "a calculated one from the Materials Project"}, "values": {"lowest_optical_vibration_at_Γ_in_cm⁻¹": 58, "highest_vibration_at_Γ_without_the_longitudinal_shift_in_cm⁻¹": 230}, "notes_on_the_results": {"notes": ["Optical vibrations at Γ in cm⁻¹, each with the element that has the largest share of its kinetic energy: 58 (×2, 40% Se), 71 (70% Cu), 79 (35% Sn), 86 (×2, 40% Se), 162 (78% Cu), 163 (×2, 59% Cu), 176 (100% Se), 187 (100% Se), 193 (100% Se), 202 (×2, 50% Se), 212 (×2, 58% Se), 219 (70% Se), 220 (×2, 62% Se), 228 (41% Se), 230 (66% Se).", "Each element's frequency in cm⁻¹, if one of its atoms moved in every primitive cell, all in step, with the other atoms held, as a root mean square over sites and directions: Cu 148, Zn 158, Sn 152 and Se 173. The root mean square of all the frequencies at Γ, with the three acoustic ones as zero, is 163 cm⁻¹."], "on_the_method": {"caveats": ["This is the stannite ordering. Neutron studies find the kesterite ordering, with Cu and Zn partly mixed."]}}, "run_times": {"this_calculation": ["Our DFT code, LDA DFPT Γ-point phonons with their ground state (8 atoms, 600 k-points): 4.3 min on 16 vCPUs (AMD EPYC)."]}}